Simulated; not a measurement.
{"formula": "C10H12N2", "space_group": "Cc", "property": "relaxed structure and formation energy", "method": {"name": "r²SCAN+rVV10", "program": "dft", "known_error": "On molecular and organic crystals with hydrogen in our tests, none with a Hubbard U, it put 14 formation energies 0.1 eV per atom below their measured enthalpies, and made volumes 5% too small, on average. Its competing phases and elements may have used any of our builds. Put on one zero, their energies agreed within 0.13 meV per atom in nine of ten, but about one magnetic run in fifty ended in another state."}, "notes": ["The hull is built from a list of measured and predicted phases of these elements, in the same method. Most of those were relaxed by a learned potential and then loosely by DFT, which in a few left the potential's cell as it was.", "The formation energy leaves out zero-point energy, which matters with so much hydrogen, and in our tests those of compounds rich in N–H bonds lay 0.06 to 0.19 eV per atom below their measured enthalpies.", "The cohesive energy is relative to free atoms, and not to free molecules.", "An organic compound can lie far above the hull and still keep, since its bonds change only over high barriers.", "The groups are judged by their atoms' distances, and leave out bonds to metals.", "A label such as C1 counts that element's sites, in the structure's order.", "The formation energy is relative to graphite, H₂ molecules and N₂ molecules.", "Our list of phases has no other structure of this formula, so none was compared.", "In a crystal of molecules, the gap in r²SCAN+rVV10 was typically 35 to 45% narrower than by G₀W₀ in our tests."], "structure": {"cell": {"a": 4.977, "b": 16.367, "c": 10.023, "beta": 95.24}, "sites": [["C", "4a", 0, 0.0133, 0], ["C", "4a", 0.0316, 0.3286, 0.624], ["C", "4a", 0.0538, 0.3102, 0.388], ["C", "4a", 0.2092, 0.394, 0.6234], ["C", "4a", 0.2324, 0.3751, 0.3866], ["C", "4a", 0.2499, 0.2821, 0.0078], ["C", "4a", 0.2807, 0.0786, 0.4266], ["C", "4a", 0.2981, 0.0846, 0.5809], ["C", "4a", 0.3108, 0.4182, 0.504], ["C", "4a", 0.4493, 0.2139, 0.0066], ["H", "4a", 0.0722, 0.0104, 0.7095], ["H", "4a", 0.0439, 0.2579, 0.0006], ["H", "4a", 0.2025, 0.1351, 0.3786], ["H", "4a", 0.2649, 0.3235, 0.9235], ["H", "4a", 0.266, 0.1466, 0.6167], ["H", "4a", 0.2697, 0.4262, 0.7161], ["H", "4a", 0.2799, 0.3178, 0.0999], ["H", "4a", 0.3152, 0.3932, 0.2947], ["H", "4a", 0.4771, 0.0666, 0.3897], ["H", "4a", 0.4924, 0.0628, 0.6277], ["H", "4a", 0.4538, 0.1899, 0.2171], ["H", "4a", 0.4935, 0.2228, 0.796], ["N", "4a", 0.0808, 0.0301, 0.6121], ["N", "4a", 0.0962, 0.0108, 0.3903]], "relaxed_in": "r²SCAN+rVV10", "before_relaxation": {"source": "a measured one from the Crystallography Open Database", "space_group": "Cc", "cell": {"a": 5.113, "b": 16.402, "c": 10.171, "beta": 94.29}, "sites": [["C", "4a", 0, 0.0128, 0], ["C", "4a", 0.0319, 0.3308, 0.6229], ["C", "4a", 0.0498, 0.3144, 0.3899], ["C", "4a", 0.2115, 0.3947, 0.6221], ["C", "4a", 0.2296, 0.378, 0.3884], ["C", "4a", 0.2453, 0.2767, 0.0089], ["C", "4a", 0.275, 0.0793, 0.4276], ["C", "4a", 0.2938, 0.0837, 0.5797], ["C", "4a", 0.3106, 0.4194, 0.5041], ["C", "4a", 0.4468, 0.2095, 0.0074], ["H", "4a", 0.0698, 0.0121, 0.6924], ["H", "4a", 0.0755, 0.2534, 0.0184], ["H", "4a", 0.2096, 0.1303, 0.3897], ["H", "4a", 0.2422, 0.3067, 0.9278], ["H", "4a", 0.2647, 0.1388, 0.6103], ["H", "4a", 0.2656, 0.421, 0.7005], ["H", "4a", 0.2901, 0.3127, 0.0816], ["H", "4a", 0.2964, 0.3931, 0.3094], ["H", "4a", 0.4459, 0.0684, 0.396], ["H", "4a", 0.4624, 0.0644, 0.6173], ["H", "4a", 0.4678, 0.1851, 0.2022], ["H", "4a", 0.4975, 0.2125, 0.8119], ["N", "4a", 0.0812, 0.029, 0.6115], ["N", "4a", 0.0915, 0.0121, 0.3914]]}}, "values": {"formation_energy_eV_per_atom": -0.062, "energy_above_hull_meV_per_atom": 140, "cohesive_energy_eV_per_atom": 4.84, "band_gap_eV": 2.93, "gap_is_direct": true, "least_direct_gap_eV": 2.93, "density_g_per_cm3": 1.31, "volume_Å3_per_atom": 8.47, "magnetic_order": "none", "covalent_groups_of_non_metals_per_formula_unit": {"C10H12N2": 1}, "dimensions_of_bonding": 0, "is_polar": true, "nearest_neighbours_Å": {"H–N": 1.03, "C–H": 1.08, "C–N": 1.3, "C–C": 1.39}, "neighbours": {"C1": "2 N at 1.30 and 1.36 Å and 1 C at 1.47 Å", "C2, C3, C4 and C5": "1 H at 1.08 to 1.09 Å and 2 C at 1.39 to 1.40 Å (C–C–C 120 to 121°)", "C6": "3 H (2 at 1.09 and 1 at 1.10 Å) and 1 C at 1.49 Å", "C7 and C8": "2 H at 1.09 to 1.10 Å (107 to 108° apart), 1 N at 1.46 to 1.47 Å and 1 C at 1.54 Å (N–C–C 102 to 106°)", "C9 and C10": "3 C at 1.40 to 1.49 Å", "H1": "1 N at 1.03 Å, facing 1 N at 1.84 Å (N–H···N 170°)", "H2, H3, H4, H5, H6, H7, H8, H9, H10, H11 and H12": "1 C at 1.08 to 1.10 Å", "N1": "1 H at 1.03 Å and 2 C at 1.36 and 1.46 Å (C–N–C 108°)", "N2": "2 C at 1.30 and 1.47 Å (107° apart)"}, "lowest_mixture_of_other_formulas": [{"formula": "C", "share_of_atoms": 0.354}, {"formula": "NH3", "space_group": "P2_13", "share_of_atoms": 0.333, "formation_energy_eV_per_atom": -0.365, "structure_is_from": "the Materials Project"}, {"formula": "CH4", "space_group": "I-43m", "share_of_atoms": 0.312, "formation_energy_eV_per_atom": -0.258, "structure_is_from": "the Materials Project"}], "energy_above_that_mixture_meV_per_atom": 140}, "measured": ["Measured at 100 K: a = 5.113 Å, b = 16.402 Å, c = 10.171 Å and β = 94.29° (Kia et al., Acta Crystallographica E, 2009; COD 2221247). The relaxed volume is 4.4% smaller. In the measured cell, the relaxed fractional coordinates put every atom but H within 0.09 Å of its measured place, and every H within 0.30 Å. A measured place of H is often rough, above all where it was found with X-rays, which hardly see H and put it too near the atom that it is bonded to.", "Measured: volume 8.86 Å³/atom (100 K, diffraction)."], "notes_on_the_results": {"notes": ["DFT reaches this structure both by itself and after a learned potential has taken the relaxation's first steps. No distortion of lower symmetry was looked for, except any that an order of spins or orbitals brings, so the crystal may be unstable against one.", "The strongest bonds, judged by their lengths, form separate C₁₀H₁₂N₂ groups, and the shortest contact between those is H–N at 1.84 Å. Between atoms other than H it is N–N at 2.86 Å.", "No moments survive from a start with parallel spins.", "The band gap is direct, at the zone-boundary point k = (0.5, 0.5, −0.5). The valence bands are as high at the zone-boundary point k = (0.5, 0.5, 0), to within 0.01 eV. The conduction bands are as low at a point near k = (0.44, 0, −0.5), to within 0.01 eV. Here k is in the reciprocal axes of the conventional cell."]}, "run_times": {"relaxation_and_ground_state": ["The learned potential PET-MAD, first guess at the structure, which DFT may not use (48 atoms): 23 s on 4 vCPUs (AMD EPYC).", "r²SCAN+rVV10 single point, 2 runs (48 atoms, 24 k-points, spin-polarised): 9 to 17 s each on 16 vCPUs.", "r²SCAN+rVV10 relaxation, 4 runs (48 atoms): from 13 s (16 k-points, 7 steps) to 33 s (24 k-points, 13 steps) on 16 vCPUs (AMD EPYC), summing to 93 s.", "r²SCAN+rVV10 single point with band energies, 2 runs (48 atoms, 24 k-points): 17 s (bands at 31 k-points) and 21 s (bands at 68 k-points) on 16 vCPUs (AMD EPYC).", "Together these used 43 vCPU-minutes."]}}